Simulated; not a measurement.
{"formula": "Hf3N4", "space_group": "I-43d", "property": "point defect", "of": {"defect": "Al on Hf's site"}, "method": {"name": "HSE06 supercell at one k-point, with the atoms held where r²SCAN left them after a search in PBEsol, and corrected for its size", "program": "VASP 6.6.1, with our DFT code for the band gap and the permittivities, and pydefect 0.10.1 for the correction", "known_error": "Only two deep acceptors' levels were checked, which were 0.06 and 0.13 eV deeper than measured."}, "notes": ["Charges from +1 to −1 were calculated, in a supercell of 56 atoms whose images lie 9.5 Å apart. There, at one mean-value k-point, away from Γ, VASP relaxed eight defect structures with PBEsol, and then, with r²SCAN, the best at each charge that the defect held. A relaxation stops, often at its first step in the second functional, once it is predicted to gain under 4 meV more in the first or 8 meV in the second, and that gain is counted. One that runs out of steps may have up to 50 meV left. The size correction (after Kumagai and Oba) uses a static permittivity of 41.", "This Al has no valence electron left to give once the defect's charge is −1, so at +1 the further holes are on the host's atoms, some of which may have formed a new bond. Only the nearest neighbours are listed, so longer bonds may be left out.", "The remaining notes are on the crystal's structure and ground state.", "The measured crystal that matches it was made under high pressure, and may be only metastable at normal pressure.", "A real form can lie above another if it is made at high pressure or temperature. DFT can also misrank two forms, as r²SCAN puts rutile above anatase, and hcp Co above bcc.", "The gap in r²SCAN is typically 20 to 30% too narrow, by our tests.", "With spin–orbit coupling a gap in r²SCAN is usually too narrow, so it needn't be nearer the real one than the gap without."], "caution": "The crystal's structure or ground state is in some doubt; see the notes after the results.", "values": {"host_band_gap_eV": 1.95, "stable_charges": [1, -1], "transition_levels": [{"charges": "+1/-1", "above_valence_band_eV": 0.14, "below_conduction_band_eV": 1.81}]}, "structure": {"cell": {"a": 6.708}, "sites": [["Hf", "12a", 0.375, 0, 0.25], ["N", "16c", 0.0649, 0.0649, 0.0649]], "relaxed_in": "r²SCAN", "starting_structure": "a measured one from the Crystallography Open Database"}, "ground_state": {"method": "r²SCAN", "program": "our DFT code", "energy_above_hull_meV_per_atom": 87, "magnetic_order": "none"}, "notes_on_the_results": {"notes": ["VASP then ran HSE06 on three of the defect's structures and on the perfect cell, with the atoms held. Those are the states that were stable in r²SCAN or might become so, and the hybrid hasn't tested any other charge. The valence-band top is the perfect cell's highest level, moved by r²SCAN's step from its k-point to the true top, and the gap of 1.9 eV is HSE06's by our DFT code. These values leave out spin–orbit coupling, which narrows the ground state's gap by 0.11 eV.", "As the Fermi level rises through the gap, the defect's charge goes from +1 to −1. (+1/−1) lies 0.14 eV above the valence-band top and 1.81 eV below the conduction-band bottom. It takes more than one electron at once (negative U), and there the charge 0 lies 0.13 eV higher by a hydrogen-like estimate.", "Counting from the valence-band top, the study from r²SCAN's energies, in the same gap, has (+1/−1) at 0.01 eV.", "At a charge of −1, it has 8 N at 2.03 to 2.61 Å, where Hf had 8 N at 2.19 to 2.46 Å. At a charge of +1, it has 5 N at 1.90 to 2.13 Å, where Hf had 8 N at 2.19 to 2.46 Å (of which 3 N are now 2.41 to 2.96 Å away), and lies 0.4 Å off the site, and one N atom has moved 1.4 Å off its site.", "The remaining notes are on the crystal's structure and ground state.", "The crystal lies 87 meV per atom above another structure of this formula, one from OQMD in space group C2/m."]}, "run_times": {"this_property": ["Our DFT code, HSE06 single point with band energies (14 atoms, 5×5×5 k-mesh, bands at 1 k-point): 54 s on 16 vCPUs (AMD EPYC).", "Our DFT code, r²SCAN single point with band energies (14 atoms, 5×5×5 k-mesh, bands at 4 k-points): 10 s on 4 vCPUs (AMD EPYC).", "Our DFT code, r²SCAN DFPT Γ-point phonons, permittivity and Born charges with their ground state (14 atoms, 6×6×6 k-mesh, further k-points of its own for the field's response): 65 s on 16 vCPUs (AMD EPYC).", "pydefect, finite-size charge corrections, 9 runs: 2 to 3 s each on 4 vCPUs (AMD EPYC), summing to 22 s.", "Its runs, timed or not, include those on the perfect crystal, and the semilocal search for the defect's structures."]}}